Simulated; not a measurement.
{"step": "CH3C(CH3)C(CH3)CH3* → CH3C(CH2)C(CH3)CH3* + H*", "face": "RuAl(110)", "about": "Part of a network of reactions for the thermal atomic layer deposition of RuAl on itself. The slab was cut from the crystal at rev-vdW-DF2's lattice (a = 2.993 Å), and is 6.3 Å thick, with its lowest 50% of atoms held and Al and Ru outermost. In rev-vdW-DF2 its surface energy is 42% above that of the lowest face that was tried, (100), at chemical potentials midway between those of the film's equilibria with its two neighbouring solids. In rev-vdW-DF2's tests of this slab with Cl, CO and an adatom, a finer k-mesh than the energies' moved an energy of adsorption by up to 0.007 eV (0.4%), a wider cell (where the site was the same) by 0.01 eV (0.6%), and more held layers by 0.05 eV (2.7%), where the percentages are of those energies' mean size. The clean slab has no moment in rev-vdW-DF2, but r²SCAN+rVV10 has a magnetic state that is 1 meV an atom lower, which isn't used.", "method": "Plane-wave PAW DFT in our DFT code. rev-vdW-DF2 made the structures and vibrations, from starts that learned potentials proposed, and r²SCAN+rVV10, optB88-vdW and RPBE are single points on those structures. optB88-vdW is close kin to rev-vdW-DF2, so their agreement shows little, and RPBE has no dispersion, so it binds large fragments too weakly. A star marks what is adsorbed. Each fragment is alone in its cell on a clean face, where a film that grows is crowded and rough. Energies are electronic, with no zero-point energy unless they say so. The slab is Al32Ru32, with its lowest 32 atoms held, in a cell of 1.01 nm² by 22.5 Å, with a dipole correction. Its k-mesh is 2×2 shifted for structures and 3×3 for energies, which are extrapolated from a Gaussian smearing of 0.2 eV. Each energy had a search for lower electronic states. rev-vdW-DF2's also tested for a magnet, and the other methods have spin only where it found one. Wavenumbers are with the slab held still, so by the reduced mass the stretch of a bond to one of its atoms is too low, by up to about half where that atom is much the lighter. Reactants and products are each at their lowest found, and apart, from runs that aren't among those timed here. Free molecules and solids were relaxed in rev-vdW-DF2 too, in cells and meshes of their own, and each method has one cutoff for them and the slab. Atoms count as bonded within 1.22 times the sum of their covalent radii plus 0.1 Å, and hollows of different stacking aren't told apart.", "search": "The learned potential PET-MAD began 18 scans and 40 guesses with the bonds half made, and refined the lowest, which it also tried at 24 other places. Another learned potential climbed from 32 copies of the lowest tops. DFT tried 4 of the lowest paths, and a lower one may exist. Moves between sites and conformers are taken to be faster than the step. One calculator jumped between all these structures, which is the likely cause of any warning on its trajectory's energy.", "known_errors": ["Against 15 barriers of small molecules on Ru, Rh, Ir and NiAl, derived from measurements (three are those of functionals that match molecular beams, one of them RPBE), the mean absolute error was 0.41 eV (46% of the mean size) in rev-vdW-DF2, 0.50 (55%) in r²SCAN+rVV10, 0.35 (39%) in optB88-vdW and 0.16 (18%) in RPBE. On average rev-vdW-DF2 put the 7 from the gas 0.56 eV (77%) too low, the 5 splittings on the surface 0.29 eV (31%) too low and the 3 recombinations 0.28 eV (22%) too high. In rev-vdW-DF2, 29 differences between them of over 0.2 eV (0.87 on average) were 58% off, and 86% had the right sign. So rev-vdW-DF2 missed our pass mark (0.2 eV and 25%, with differences under 50% off and 85% right in sign). RPBE met it. Trends between faces are barely tested. No measured case had a halogen, a precursor or a large ligand, or was on Mo or a silicide.", "A random 162 steps were searched again on PET-MAD alone, about three times as hard and from another seed. In rev-vdW-DF2 its top was over 0.1 eV lower (about 14% of a typical barrier) in 24, and that much higher in 11. Only 10 of the lower ones were converged saddles that lead to the products, and those were at most 0.5 eV lower.", "As a test of the program alone, VASP made r²SCAN+rVV10 single points on the same structures for 1099 steps of smaller fragments without spin. Its barriers differed from our DFT code's by a mean 0.004 eV (0.6% of their mean size), and by at most 0.03."], "outcome": "The top is a saddle that was converged on DFT's forces, with a negative curvature along its mode. DFT relaxations from its two sides gave the structures before and after it. Those could stop at 0.05 eV/Å, so either may be a shelf and no true minimum.", "top_above_the_reactants_eV": {"rev-vdW-DF2": 0.38, "r²SCAN+rVV10": 0.35, "optB88-vdW": 0.45, "RPBE": 0.41, "range": "0.10 eV, 25% of their mean size (0.10 eV without RPBE)"}, "top_above_the_free_molecule_eV": {"rev-vdW-DF2": -0.8, "r²SCAN+rVV10": -1.01, "optB88-vdW": -0.71, "RPBE": 0.79, "range": "1.80 eV, 218% of their mean size (0.30 eV without RPBE)", "signs": "differ, but only by RPBE's"}, "reaction_energy_eV": {"rev-vdW-DF2": -0.57, "r²SCAN+rVV10": -0.74, "optB88-vdW": -0.45, "RPBE": -0.5, "range": "0.29 eV, 51% of their mean size (0.29 eV without RPBE)", "signs": "agree"}, "rates": {"about": "By transition-state theory, at kT/h over the highest in free energy of the top and the two sides, with no tunnelling, diffusion or count of equivalent paths. Where two fragments meet, a constant is per site, and is to be multiplied by both coverages. The adsorbate's atoms vibrate harmonically on a rigid slab, with imaginary modes and those under 50 cm⁻¹ raised to that, which understates the entropy of what is loosely bound.", "°C": [200, 300, 400], "forward": {"rev-vdW-DF2_zero_point_change_to_the_top_eV": -0.08, "rev-vdW-DF2_prefactor_over_the_top_at_300_°C_per_s": "2.0e+12", "log10_rate_constant_per_s": {"rev-vdW-DF2": [9.1, 9.7, 10.1], "r²SCAN+rVV10": [9.4, 9.9, 10.3], "optB88-vdW": [8.4, 9.1, 9.6], "RPBE": [8.8, 9.4, 9.8], "range": [1.0, 0.8, 0.7], "range_without_RPBE": [1.0, 0.8, 0.7]}}, "backward": {"rev-vdW-DF2_zero_point_change_to_the_top_eV": 0.06, "rev-vdW-DF2_prefactor_over_the_top_at_300_°C_per_s": "2.9e+12", "log10_rate_constant_per_s": {"rev-vdW-DF2": [1.7, 3.6, 4.9], "r²SCAN+rVV10": [0.3, 2.4, 3.9], "optB88-vdW": [2.3, 4.1, 5.3], "RPBE": [2.2, 4.0, 5.2], "range": [2.0, 1.7, 1.4], "range_without_RPBE": [2.0, 1.7, 1.4]}}, "from_the_gas": {"about": "Of an ideal gas that is trapped at every collision, and then either leaves or takes this step, on 15 sites a nm².", "collisions_per_site_and_s_at_10_Pa": [8800.0, 8000.0, 7400.0], "log10_chance_per_collision": {"rev-vdW-DF2": [0.0, 0.0, -0.4], "r²SCAN+rVV10": [0.0, 0.0, 0.0], "optB88-vdW": [0.0, -0.2, -0.9], "RPBE": [-14.4, -13.0, -12.0], "range": [14.4, 13.0, 12.0], "range_without_RPBE": [0.0, 0.2, 0.9]}}}, "in_rev-vdW-DF2": {"apart": {"CH3C(CH3)C(CH3)CH3*": "C to 1 Ru (×2)", "CH3C(CH2)C(CH3)CH3*": "C to 2 Ru; H to 1 Ru; C to 1 Ru (×2)", "H*": "H to 2 Ru"}, "along_the_path": {"before": {"eV_against_the_top_on_the_structures_mesh": 0.0, "parting_C11–H14_Å": 1.28, "bonded": "C to 1 Ru (×3); H to 1 Ru"}, "top": {"eV_against_the_top_on_the_structures_mesh": 0.0, "parting_C11–H14_Å": 1.34, "bonded": "C to 1 Ru (×3); H to 1 Ru"}, "after": {"eV_against_the_top_on_the_structures_mesh": -0.78, "parting_C11–H14_Å": 2.67, "bonded": "C to 1 Ru (×3); H to 2 Ru"}}, "at_the_top": {"bonds_to_the_slab_Å": {"C5–Ru(s)": [2.2], "C10–Ru(s)": [2.26], "C11–Ru(s)": [2.29], "H14–Ru(s)": [1.74]}, "own_bonds_Å": {"C1–C5": 1.53, "C5–C6": 1.54, "C5–C10": 1.5, "C10–C11": 1.47, "C11–H14": 1.34, "C10–C15": 1.53}, "bader_charge_e": -0.33, "bader_charges_e": {"C1": 0.01, "C5": -0.1, "C6": 0.01, "C10": -0.1, "C11": -0.1, "C15": 0.01}, "work_function_eV": {"clean": 4.91, "with_it": 4.09}, "d_band_centre_of_the_bonded_atoms_when_clean_eV": -0.83, "largest_move_of_a_slab_atom_Å": 0.32, "wavenumbers_cm-1": "235i 62 83 102 186 212 223 284 303 321 357 374 413 420 433 444 506 672 741 852 903 911 957 964 1002 1034 1057 1076 1141 1151 1229 1271 1333 1353 1361 1403 1408 1418 1425 1432 1440 1451 1682 2850 2866 2892 2932 2939 2975 2977 2995 2999 3021 3071", "structure_Å": "C1 0.00 0.00 2.90; H2 0.20 0.18 3.98; H3 -0.90 -0.62 2.83; H4 -0.25 0.97 2.44; C5 1.20 -0.72 2.27; C6 1.31 -2.08 2.98; H7 0.38 -2.66 2.84; H8 1.44 -1.92 4.07; H9 2.14 -2.70 2.64; C10 2.47 0.08 2.28; C11 2.46 1.53 2.52; H12 3.28 1.87 3.16; H13 1.51 1.99 2.80; H14 2.87 2.32 1.53; C15 3.71 -0.59 2.88; H16 4.60 0.04 2.76; H17 3.54 -0.75 3.96; H18 3.95 -1.57 2.44; Ru(s) 0.88 -1.30 0.17; Ru(s) 2.69 1.13 0.28"}}, "notes": ["In RPBE the reactant lies above the free molecule at this structure, so that method's rates here mean little.", "No barrier was sought between the gas and its adsorbed state."], "run_times": ["a search for a fragment's poses with the learned potential PET-MAD (82 atoms): 539 s on 16 vCPUs (AMD EPYC).", "a search for a step's saddles with the learned potential PET-MAD (82 atoms): 1,223 s on 16 vCPUs (Intel Xeon).", "rev-vdW-DF2 search for a saddle and its ends in our DFT code, with the learned potential PET-MAD choosing the steps, 2 runs (82 atoms): 385 to 592 s each on 16 vCPUs (Intel Xeon).", "rev-vdW-DF2 relaxation of a slab in our DFT code (64 atoms): 22 s on 16 vCPUs (AMD EPYC).", "rev-vdW-DF2 single point on a slab in our DFT code, with a search for lower electronic states, 3 runs (64 to 82 atoms): 40 to 566 s each on 16 vCPUs (Intel Xeon).", "r²SCAN+rVV10 single point on a slab in our DFT code, with a search for lower electronic states, 2 runs (64 to 82 atoms): 60 to 99 s each on 16 vCPUs (AMD EPYC).", "optB88-vdW single point on a slab in our DFT code, with a search for lower electronic states, 2 runs (64 to 82 atoms): 61 to 82 s each on 16 vCPUs (Intel Xeon).", "RPBE single point on a slab in our DFT code, with a search for lower electronic states, 2 runs (64 to 82 atoms): 22 to 42 s each on 16 vCPUs (Intel Xeon).", "searches for saddles and their ends with a learned potential, and not DFT (82 atoms): 31 s on one shared H100.", "rev-vdW-DF2 force constants of an adsorbate by finite differences in our DFT code, 3 runs (82 atoms): 312 to 346 s each on 16 vCPUs (AMD EPYC)."]}